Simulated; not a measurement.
{"material": "amorphous W₅₀N₃₀Si₂₀", "nominal_atomic_percent": {"N": 30, "Si": 20, "W": 50}, "how_its_cells_were_made": "The learned potential PET-MAD-S 1.6 cooled 6 melts of about 100 atoms (starting temperature 3500 to 3900 K) at 76 to 87 K/ps, with its pressure corrected to DFT's, to 45% of their starting temperature, and then to 300 K in a few ps. VASP, in r²SCAN at one k-point, without spin, then relaxed each glass's atoms and volume at 0 K. Springs keep nitrogen atoms from pairing while a cell is hot, so a real melt might lose that nitrogen as gas. So fast a quench leaves more disorder than a real glass has, and the composition may really crystallise or unmix. A quench can leave far fewer Si–N bonds than a sputtered film has.", "cell": "Number 2 of 6. One cell's values scatter about the glass's.", "atoms_in_the_cell": {"N": 30, "Si": 20, "W": 50}, "structure": {"method": "A learned potential's quench, relaxed in r²SCAN by VASP.", "cubic_cell_side_angstrom": 11.156, "positions_angstrom": {"N": [[8.44, 1.16, 2.73], [6.75, 7.96, 3.58], [6.87, 10.45, 1.81], [2.82, 5.27, 4.72], [10.73, 8.6, 5.04], [10.1, 3.43, 2.37], [4.54, 5.88, 3.03], [10.85, 5.21, 6.54], [2.67, 0.61, 5.04], [7.14, 10.7, 4.61], [6.85, 4.38, 3.41], [9.67, 5.47, 10.41], [4.77, 0.2, 3.62], [7.36, 6.58, 6.02], [1.82, 2.48, 7.85], [4.66, 9.86, 5.96], [8.4, 5.38, 1.49], [10.84, 6.54, 2.75], [0.36, 2.49, 4.84], [2.25, 9.12, 4.35], [9.08, 5.32, 4.25], [2.58, 0.32, 8.84], [4.86, 6.86, 5.8], [5.86, 10.56, 9.32], [1.46, 7.15, 6.4], [8.67, 1.78, 5.36], [5.6, 1.58, 5.77], [8.99, 4.07, 8.04], [4.13, 0.89, 0.05], [1.87, 9.7, 6.82]], "Si": [[9.01, 10.63, 7.75], [5.53, 11.12, 5.16], [5.88, 2.36, 7.26], [1.27, 0.35, 1.75], [4.07, 8.98, 1.08], [0.02, 6.76, 7.4], [0.82, 8.88, 10.17], [9.96, 9.32, 3.62], [2.42, 5.63, 9.16], [4.88, 8.3, 6.93], [1.65, 9.36, 2.71], [1.28, 4.16, 0.07], [7.64, 9.03, 4.6], [8.04, 2.82, 10.75], [1.18, 8.64, 5.61], [3.0, 10.19, 5.54], [8.68, 0.38, 4.29], [9.14, 9.29, 1.05], [10.14, 1.14, 9.23], [6.49, 7.29, 10.49]], "W": [[8.61, 6.99, 2.86], [3.24, 6.03, 6.59], [5.64, 2.26, 0.49], [1.12, 4.41, 5.23], [10.21, 3.7, 9.64], [7.78, 5.24, 9.16], [6.69, 5.03, 0.46], [1.94, 2.06, 5.97], [2.65, 4.75, 2.77], [7.97, 3.14, 2.23], [4.43, 0.98, 9.23], [2.58, 8.12, 8.34], [4.72, 6.5, 1.24], [9.88, 8.51, 8.74], [0.03, 7.91, 1.35], [1.4, 1.84, 9.71], [7.24, 0.97, 9.17], [3.54, 1.71, 3.4], [3.79, 4.4, 11.0], [10.59, 2.23, 0.65], [7.2, 7.48, 8.05], [5.64, 10.7, 0.27], [5.96, 5.11, 6.78], [0.16, 6.47, 9.88], [8.63, 2.18, 7.41], [3.59, 3.59, 8.0], [10.6, 6.38, 4.77], [8.3, 0.49, 0.72], [5.87, 3.55, 9.39], [10.81, 10.82, 11.09], [6.63, 8.42, 1.52], [2.8, 2.22, 0.94], [6.35, 0.99, 2.72], [8.71, 5.11, 6.33], [4.78, 8.79, 9.52], [10.44, 5.21, 1.22], [4.84, 6.07, 9.19], [9.06, 7.93, 6.27], [7.74, 9.55, 9.97], [9.66, 3.37, 4.42], [4.0, 3.63, 5.33], [0.89, 4.23, 7.93], [6.93, 3.13, 4.95], [2.6, 7.4, 11.03], [0.86, 2.87, 2.88], [0.8, 10.66, 8.44], [6.15, 6.07, 4.18], [8.78, 7.04, 0.09], [2.63, 10.62, 10.75], [5.02, 3.74, 2.62]]}}, "density": {"method": "The volume that VASP's r²SCAN gave after the learned potential's quench.", "known_error": "Against 31 measured amorphous metals it was 3% high on average, and its root-mean-square error in a change was 9%.", "g_per_cm3": 12.2}, "resistivity": {"method": "Calculated by the Kubo–Greenwood formula, in r²SCAN without spin, by our plane-wave PAW DFT code, at 500 eV on a shifted 3×3×3 mesh. The formula's delta function is broadened to a half-width of 0.1 eV at 1/e of its height. The conductivity is averaged over the axes. The structure is VASP's relaxed one, with no thermal motion, so the temperature enters only by the Fermi function. Spin–orbit coupling, localisation beyond the cell, and a real sample's impurities, voids and surfaces are left out.", "known_error": "It narrowly missed our bar on 93 measured amorphous metals with under 40% of Mn, Fe and Co. It was about 10% low on average, and the root-mean-square error of the logarithm was 26% (32% among films), against 53% for one constant. By a split made afterwards, the 71 that are based on transition metals give 21% against 28%, with 83% of clearly different pairs in the right order, where our bar is 85%. All ten that measure over 300 µΩ cm came out at 0.4 to 0.7 of that. Only one of the 93 held nitrogen, and none was a boride or phosphide of an early transition metal.", "at_300_k_microohm_cm": 270.0, "at_other_broadenings_microohm_cm": {"0.05 eV": 309.0, "0.2 eV": 276.0, "0.4 eV": 260.0}, "notes_on_the_results": {"cautions": ["The ten checked alloys that were calculated at over 200 µΩ cm came out at 0.5 to 1.4 of their measured values, and mostly too low."]}}, "density_of_states": {"method": "Our sums over the same levels, in r²SCAN without spin, by our plane-wave PAW DFT code, each broadened by exp(−x²/s²) with s = 0.15 eV, and counting both spins.", "known_error": "It wasn't checked against measurements. A measured Sommerfeld coefficient is larger than the bare one, by the electrons' coupling to vibrations and spins.", "at_the_fermi_level_per_ev_and_atom": 0.39}, "run_times": ["r²SCAN ground state and Kubo–Greenwood sums in our DFT code (100 atoms): 142 s on 16 vCPUs (AMD EPYC)."]}